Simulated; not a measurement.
{"formula": "Cd2GeSiP4", "space_group": "I-4", "property": "surface energy and band edges", "of": {"face": "(1 1 0)", "terminations": ["P, with CdSi at 0.14 Å beneath it as cut", "P, with CdGe at 0.19 Å beneath it as cut"]}, "method": {"name": "r²SCAN on a slab, with HSE06 for the band edges that are marked so", "program": "dft", "known_error": "In our tests on ten faces, ionisation energies were on average 0.4 eV off in HSE06 and 0.8 in r²SCAN, and up to 1.1 and 1.7 too low (MgO), and seven faces' affinities 0.3 and 0.4 eV off on average, and up to 0.9 and 1.2; the surface energy is untested."}, "notes": ["The band edges are the crystal's own, and leave out the face's states in the gap, which either side may hold.", "The cut breaks 4.6 Cd–P (2.56 to 2.57 Å), 2.3 Ge–P (2.34 Å) and 2.3 Si–P (2.26 Å) bonds per nm², for the two new faces together.", "The slab's two sides differ, so its energy and stress are their means, and any pair of numbers is in the order of the terminations.", "The slab is bare and stoichiometric. A learned potential (PET-OMat) chose its cut and starting positions, from which r²SCAN relaxed it, with its middle held. A reconstruction may have been missed.", "The remaining notes are on the crystal's structure and ground state.", "The gap in r²SCAN is typically 20 to 30% too narrow, by our tests."], "structure": {"cell": {"a": 5.728, "c": 10.65}, "sites": [["Cd", "2a", 0, 0, 0], ["Cd", "2c", 0, 0.5, 0.25], ["Ge", "2b", 0, 0, 0.5], ["Si", "2d", 0, 0.5, 0.75], ["P", "8g", 0.2101, 0.2561, 0.628]], "relaxed_in": "r²SCAN", "starting_structure": "a calculated one from the Open Quantum Materials Database", "slab": {"atoms": 40, "thickness_A": 20.3, "surface_cell": {"a": 6.69, "b": 6.69, "gamma": 105.5}}}, "values": {"mean_surface_energy_J_per_m2": 0.76, "ionisation_energy_eV": [5.51, 5.46], "electron_affinity_eV": [3.89, 3.84], "ionisation_energy_hse06_eV": [5.74, 5.69], "electron_affinity_hse06_eV": [3.66, 3.61], "empty_surface_states_below_conduction_bottom_eV": 0.53, "mean_tensile_surface_stress_averaged_over_directions_N_per_m": 0.8, "outer_atoms_move_out_from_slab_middle_A": [{"P": 0.33}, {"P": 0.3}]}, "ground_state": {"method": "r²SCAN", "program": "dft", "energy_above_hull_meV_per_atom": 0, "magnetic_order": "none"}, "run_times": {"this_property": ["The learned potential PET-OMat, first guess at the structure, which DFT may not use (8 atoms): 7 s on 4 vCPUs (AMD EPYC).", "The learned potential PET-OMat, screening and relaxations of candidate slabs, 3 runs (at most 128 atoms): from 52 s (1 face) to 4.3 min (14 faces) on 16 vCPUs, summing to 6.1 min.", "r²SCAN single point, 26 runs: from 12 s (16 atoms, 105 k-points) to 4.5 min (64 atoms, 54 k-points, cell with vacuum) on 16 vCPUs, summing to 24 min.", "r²SCAN single point, 9 runs: from 12 s (8 atoms, 60 k-points) to 50 s (48 atoms, 4 k-points, cell with vacuum) on 4 vCPUs, summing to 3.6 min.", "r²SCAN relaxation in a fixed cell, 8 runs (cell with vacuum): from 17 s (24 atoms, 9 k-points, 5 steps) to 2.1 min (64 atoms, 12 k-points, 8 steps) on 16 vCPUs (AMD EPYC), summing to 7.0 min.", "r²SCAN single point with band energies, 4 runs (cell with vacuum): from 64 s (40 atoms, 9 k-points, bands at 20 k-points) to 4.5 min (64 atoms, 16 k-points, bands at 20 k-points) on 16 vCPUs, summing to 9.9 min.", "r²SCAN single point with band energies (8 atoms, 4×4×4 k-mesh, bands at 1 k-point): 9 s on 4 vCPUs (AMD EPYC).", "HSE06 single point with band energies (8 atoms, 4×4×4 k-mesh, bands at 1 k-point): 21 s on 16 vCPUs (Intel Xeon).", "HSE06 single point, 4 runs (cell with vacuum): from 2.0 min (24 atoms, 4 k-points) to 28 min (48 atoms, 6 k-points) on 16 vCPUs (AMD EPYC), summing to 74 min.", "Together these used 33 vCPU-hours.", "These runs were for 6 cuts of its faces together."]}}